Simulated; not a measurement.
{"material": "amorphous Si₆₄C₃₆ at 2.618 g/cm³", "nominal_atomic_percent": {"C": 36.0, "Si": 64.0}, "how_its_cells_were_made": "Learned potentials (NEPs) cooled 6 melts of about 100 atoms (starting temperature 3400 to 3800 K) at 7.7 to 130 K/ps, at the stated density. Of several coolings of each, the amorphous one of lowest energy was annealed by the learned potential PET-MAD. The amorphous ones were 2 from NEP89 and 4 from the NEP fitted to PBEsol. VASP, in r²SCAN+rVV10 without spin, then relaxed each glass's atoms at 0 K. Springs hindered gas molecules from forming while it was hot. The density is an input. So fast a quench leaves far more dangling bonds than a real film has, and the composition may really crystallise or unmix.", "cell": "Number 2 of 6. One cell's values scatter about the glass's.", "atoms_in_the_cell": {"C": 36, "Si": 64}, "structure": {"method": "A learned potential's quench, last relaxed in r²SCAN+rVV10 by our DFT code.", "cubic_cell_side_angstrom": 11.225, "positions_angstrom": {"C": [[1.46, 3.0, 3.53], [10.88, 3.78, 10.5], [3.2, 9.54, 5.69], [8.86, 5.46, 11.11], [8.44, 6.21, 3.09], [9.89, 5.78, 8.16], [10.49, 8.39, 3.94], [2.63, 7.45, 0.95], [6.84, 9.82, 0.15], [8.29, 2.74, 9.01], [7.92, 4.79, 5.59], [9.5, 11.0, 10.53], [10.92, 5.52, 5.02], [8.34, 11.12, 2.2], [7.23, 7.46, 9.25], [0.95, 7.7, 6.88], [2.06, 7.28, 3.96], [7.67, 1.94, 4.33], [2.82, 10.75, 0.66], [9.09, 8.17, 1.05], [4.32, 9.08, 2.85], [10.0, 0.11, 5.06], [5.1, 6.16, 3.87], [6.26, 7.04, 1.02], [9.64, 3.49, 3.36], [0.27, 9.2, 0.89], [4.37, 8.4, 9.99], [7.12, 8.7, 3.33], [8.29, 2.41, 0.83], [11.16, 1.14, 1.39], [10.19, 8.83, 9.12], [1.46, 10.61, 3.44], [11.19, 6.14, 1.87], [0.65, 6.67, 10.05], [6.42, 3.87, 3.12], [2.46, 2.83, 0.57]], "Si": [[7.78, 10.6, 9.88], [1.28, 4.18, 5.07], [5.2, 5.56, 0.56], [0.46, 7.23, 5.02], [1.83, 6.32, 2.27], [11.04, 7.3, 8.44], [7.02, 4.1, 8.69], [8.31, 5.93, 9.35], [4.42, 8.26, 8.04], [8.84, 3.18, 5.16], [9.4, 5.78, 6.32], [8.62, 7.86, 4.05], [5.63, 7.68, 2.81], [1.35, 8.15, 11.01], [5.43, 3.78, 10.38], [1.77, 10.89, 8.51], [9.99, 9.23, 10.99], [2.96, 1.7, 8.15], [4.15, 1.46, 3.49], [9.0, 3.53, 10.74], [3.3, 6.14, 4.93], [0.58, 2.71, 0.46], [8.38, 8.8, 8.51], [0.01, 10.08, 4.59], [10.78, 5.58, 0.04], [2.88, 9.72, 10.16], [5.19, 1.16, 7.21], [6.68, 9.95, 4.75], [7.91, 9.38, 1.73], [2.68, 6.87, 7.21], [10.09, 5.31, 3.29], [4.81, 10.02, 6.44], [9.37, 0.79, 0.91], [2.06, 5.52, 9.21], [4.82, 4.68, 2.65], [1.33, 2.06, 6.41], [3.11, 3.34, 10.03], [3.45, 1.3, 1.16], [6.47, 0.02, 1.35], [9.57, 2.67, 7.53], [6.31, 4.55, 6.56], [1.53, 9.53, 6.52], [6.16, 8.22, 10.72], [2.0, 1.22, 4.23], [10.63, 10.71, 8.92], [1.02, 10.77, 1.6], [11.11, 2.65, 2.63], [3.61, 6.77, 10.71], [5.19, 10.71, 3.2], [10.45, 0.71, 6.75], [11.03, 4.25, 8.61], [6.94, 1.34, 9.05], [7.01, 5.37, 4.03], [5.94, 2.63, 4.64], [3.37, 9.11, 1.37], [8.1, 6.59, 1.21], [8.14, 7.87, 6.34], [8.39, 0.25, 4.16], [2.59, 3.91, 2.26], [10.65, 7.99, 2.07], [6.54, 1.97, 0.09], [7.96, 2.91, 2.67], [2.77, 9.11, 3.99], [6.31, 6.96, 7.54]]}}, "density": {"method": "It's an input.", "g_per_cm3": 2.62}, "pressure": {"method": "The static pressure at that density, in r²SCAN+rVV10 by our DFT code.", "known_error": "It was within 1.5 GPa of VASP's in 19 films. It depends on the quench, and isn't a prediction of a deposited film's stress.", "gpa": -5.2}, "thermal_conductivity": {"method": "Calculated by the harmonic theory of Allen and Feldman, in r²SCAN+rVV10 without spin, by our plane-wave PAW DFT code. That relaxed the cell's atoms again at its volume, to 0.003 eV/Å, and found its force constants by perturbation theory, at 500 eV and the k-point (¼, ¼, ¼). They were interpolated to 4×4×4 wavevectors. The long-ranged forces of the Born charges are left out in this cell, where the filled and empty levels at that k-point, which may be a defect's, lie within 0.5 eV, and the levels there are smeared by 0.05 eV. A mode's diffusivity sums its couplings to the others by the heat flux, and we gave that sum's delta function a Gaussian's standard deviation of 1.4 meV, which is four spacings of the lower half of the modes. The modes have Bose–Einstein statistics, and the structure is frozen at every temperature. Anharmonicity, the long free paths of sound waves, any electrons' heat and a film's interfaces are left out.", "known_error": "It failed its check, and can read far too low. For 17 films of silicon nitride, silicon and carbon at room temperature, it gave a median 0.7 of the measured value, and 0.4 to 1.0 for eight in ten. It told them apart no better than one constant does. Hydrogenated silicon came out at a third of the measured value, and a bulk diamond-like carbon at under a tenth. Three carbon films read 0.8 to 1.5 at room temperature, and 0.4 to 0.9 at 100 K.", "cautions": ["Some of these results are doubtful; see the notes after them."], "at_300_k_w_per_m_k": 0.947, "along_x_y_and_z_at_300_k_w_per_m_k": [0.914, 0.929, 0.997], "by_temperature_w_per_m_k": {"100 K": 0.442, "150 K": 0.658, "200 K": 0.798, "250 K": 0.888, "300 K": 0.947, "400 K": 1.02, "500 K": 1.05, "600 K": 1.07}, "notes_on_the_results": {"cautions": ["In this cell, halving or doubling the Gaussian changes the value at 100 K by 18%."]}}, "run_times": ["r²SCAN+rVV10 relaxation, perturbation theory and Allen–Feldman sums in our DFT code (100 atoms): 524 s on 16 vCPUs (AMD EPYC)."]}